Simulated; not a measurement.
{"formula": "CaYCr2O8", "space_group": "F222", "property": "band gap", "method": {"name": "HSE06, without phonons or spin–orbit coupling", "program": "dft", "known_error": "In our tests on 44 magnetic insulators of 3d metals, HSE06 missed the measured gap, mostly an edge of absorption, by 0.7 eV on average, and was usually too wide."}, "notes": ["The least direct gap is taken within one spin.", "HSE06's band edges were sought on its k-mesh, at points where the ground state's bands lie at or near their edges, and where its own levels pointed to a narrower gap. So a place that symmetry doesn't fix is usually taken from those bands, and is only rough.", "HSE06 can hold up moments and open a false gap in a compound that is really a metal, as many with one d electron or a mixed valence are.", "Coordinates of k are in the reciprocal axes of the conventional cell.", "The remaining notes are on the crystal's structure and ground state.", "r²SCAN+U can choose the wrong magnetic order, or give one to a crystal that really has none.", "With a U, an order of the d orbitals can distort a crystal far more than it really does."], "caution": "The crystal's structure or ground state is in some doubt; see the notes after the results.", "values": {"band_gap_eV": 1.51, "gap_type": "indirect", "valence_top_at": "near k = (0.36, 0.02, 1)", "conduction_bottom_at": "Γ", "least_direct_gap_eV": 1.81, "least_direct_gap_at": "near k = (0, 0, 0.44)", "sizes_of_the_largest_moments_within_atomic_spheres_μB": {"Cr": 0.77}}, "structure": {"cell": {"a": 6.251, "b": 10.078, "c": 10.126}, "sites": [["Ca", "4a", 0, 0, 0], ["Y", "4d", 0.25, 0.25, 0.75], ["Cr", "4b", 0, 0, 0.5], ["Cr", "4c", 0.25, 0.25, 0.25], ["O", "16k", 0.0854, 0.161, 0.1602], ["O", "16k", 0.1662, 0.0911, 0.596]], "relaxed_in": "r²SCAN+U (U = 1 eV on Cr)", "starting_structure": "a calculated one from the Alexandria database"}, "ground_state": {"method": "r²SCAN+U", "program": "dft", "energy_above_hull_meV_per_atom": 21, "band_gap_eV": 0.11, "magnetic_order": "ferromagnetic", "kind_of_order_is_decided_in_this_method": false}, "notes_on_the_results": {"notes": ["Both edges belong to the majority spin.", "The remaining notes are on the crystal's structure and ground state.", "The crystal's structure is within 0.1 Å of space group I-4m2.", "The crystal's relaxation began in space group I-4m2 with 12 atoms in the primitive cell, and didn't keep that symmetry.", "The magnetic order is undecided, since the lowest states are too close to rank with confidence."]}, "run_times": {"this_property": ["HSE06 single point with band energies, 3 runs (12 atoms, 45 k-points, spin-polarised): from 44 s (bands at 6 k-points) to 60 s (bands at 7 k-points) on 16 vCPUs (AMD EPYC), summing to 2.6 min."]}}